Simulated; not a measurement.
{"formula": "ScRuAl4", "space_group": "Pmma", "property": "Bader charges", "method": {"name": "r²SCAN, with Bader's analysis of the density", "program": "our DFT code", "known_error": "In our tests on over 100 crystals, our DFT code's and VASP's mean charges of an element differed by 0.01 e in the median, and by about 0.3 e at most, in perchlorates, where our DFT code's match a calculation with all the electrons."}, "notes": ["Sites are numbered by element in the order of the structure's list, and are given only where an element's atoms differ by 0.05 e or more.", "A Bader charge is not an oxidation state: in a salt it's usually smaller, and in an alloy it also counts how the atoms share the space.", "Our own script averages the atoms' charges, and gives any maximum of the density on a bond between two like atoms of a non-metal or metalloid to those atoms.", "Electrons between the atoms, as in an electride, count as an atom's unless the density has a maximum there."], "structure": {"cell": {"a": 7.72, "b": 4.016, "c": 6.604}, "sites": [["Sc", "2e", 0.25, 0, 0.3817], ["Ru", "2e", 0.25, 0, 0.7937], ["Al", "2a", 0, 0, 0], ["Al", "2f", 0.25, 0.5, 0.05], ["Al", "4j", 0.0619, 0.5, 0.6886]], "relaxed_in": "r²SCAN", "starting_structure": "a calculated one from the Alexandria database"}, "values": {"mean_charges_e": {"Sc": 1.5, "Ru": -4.94, "Al": 0.86}, "charges_of_unlike_sites_e": {"Al1": 1.53, "Al2": 0.5, "Al3": 0.7}, "mean_basin_volumes_Å3": {"Sc": 12.6, "Ru": 37.2, "Al": 13.2}}, "ground_state": {"method": "r²SCAN", "program": "our DFT code", "energy_above_hull_meV_per_atom": 103, "magnetic_order": "none"}, "run_times": {"this_property": ["Our DFT code, r²SCAN single point with Bader charges (12 atoms, 450 k-points): 13 s on 16 vCPUs (AMD EPYC)."]}}